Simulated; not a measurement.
{"formula": "La6AsP2S3", "space_group": "C2/m", "property": "relaxed structure and formation energy", "method": {"name": "r²SCAN+rVV10", "program": "dft", "known_error": "On compounds with a large volume per atom in our tests, it missed measured formation enthalpies by 0.06 eV per atom and volumes by 1.7% on average. Its competing phases and elements may have used one too. Put on one zero, their energies agreed within 0.13 meV per atom in nine of ten, but about one magnetic run in fifty ended in another state."}, "notes": ["A learned potential took the relaxation's first steps, and DFT finished it. No distortion of lower symmetry was looked for, except any that an order of spins or orbitals brings, so the crystal may be unstable against one.", "The hull is built from a list of measured and predicted phases of these elements, in the same method. Most of those were relaxed by a learned potential and then loosely by DFT, which in a few left the potential's cell as it was.", "The states at the Fermi level are averaged over about 0.1 eV.", "A label such as La1 counts that element's sites, in the structure's order.", "Our list of phases has no other structure of this formula, so none was compared."], "structure": {"cell": {"a": 18.416, "b": 4.235, "c": 8.451, "beta": 102.91}, "sites": [["La", "4i", 0.1678, 0, 0.0881], ["La", "4i", 0.1681, 0, 0.5806], ["La", "4i", 0.4984, 0, 0.7469], ["As", "2a", 0, 0, 0], ["P", "4i", 0.3331, 0, 0.6664], ["S", "2c", 0, 0, 0.5], ["S", "4i", 0.334, 0, 0.1667]], "relaxed_in": "r²SCAN+rVV10", "before_relaxation": {"source": "a calculated one from the Alexandria database", "space_group": "C2/m", "cell": {"a": 18.468, "b": 4.244, "c": 8.459, "beta": 103.09}, "sites": [["La", "4i", 0.168, 0, 0.0887], ["La", "4i", 0.1682, 0, 0.58], ["La", "4i", 0.4983, 0, 0.7463], ["As", "2a", 0, 0, 0], ["P", "4i", 0.3331, 0, 0.6665], ["S", "2c", 0, 0, 0.5], ["S", "4i", 0.334, 0, 0.1668]]}}, "values": {"formation_energy_eV_per_atom": -2.19, "energy_above_hull_meV_per_atom": 2, "cohesive_energy_eV_per_atom": 5.92, "band_gap_eV": 0.0, "states_at_fermi_level_per_eV_per_atom": 0.36, "unenhanced_sommerfeld_coefficient_mJ_per_K2_per_mol_of_atoms": 0.84, "density_g_per_cm3": 5.51, "volume_Å3_per_atom": 26.77, "magnetic_order": "none", "dimensions_of_bonding": 3, "is_polar": false, "nearest_neighbours_Å": {"La–P": 2.96, "La–S": 2.98, "La–As": 3.0}, "neighbours": {"La1": "2 P at 2.97 Å, 3 S (1 at 2.98 and 2 at 3.01 Å) and 1 As at 3.01 Å [LaP₂S₃As octahedron]", "La2": "3 P (1 at 2.96 and 2 at 2.97 Å) and 3 S (2 at 3.01 and 1 at 3.02 Å) [LaP₃S₃ octahedron]", "La3": "1 P at 2.97 Å, 3 S (2 at 2.98 and 1 at 3.01 Å) and 2 As at 3.00 Å [LaPS₃As₂ octahedron]", "As": "6 La (4 at 3.00 and 2 at 3.01 Å)", "P": "6 La (1 at 2.96 and 5 at 2.97 Å)", "S1 and S2": "6 La at 2.98 to 3.02 Å"}, "lowest_mixture_of_other_formulas": [{"formula": "La2PS", "space_group": "R-3m", "share_of_atoms": 0.5, "formation_energy_eV_per_atom": -2.199, "structure_is_by_analogy": true}, {"formula": "La3As2S", "space_group": "Immm", "share_of_atoms": 0.25, "formation_energy_eV_per_atom": -2.078, "structure_is_from": "Alexandria"}, {"formula": "La3PS2", "space_group": "Immm", "share_of_atoms": 0.25, "formation_energy_eV_per_atom": -2.296, "structure_is_from": "Alexandria"}], "energy_above_that_mixture_meV_per_atom": 2}, "notes_on_the_results": {"notes": ["Through its 1 As, 2 P and 3 S, La1 shares edges with 12 La, and corners with 6 La (La–P/S/As–La 179 to 180°). Through its 3 P and 3 S, La2 shares edges with 12 La, and corners with 6 La (La–P/S–La 179 to 180°). Through its 2 As, 1 P and 3 S, La3 shares edges with 12 La, and corners with 6 La (La–P/S/As–La 179 to 180°).", "The formation energy is relative to double hcp La, grey As, black P (measured enthalpies usually start from red P or else from white P, which lies higher) and orthorhombic S₈.", "No lower state came from starting with parallel spins."]}, "run_times": {"relaxation_and_ground_state": ["The learned potential PET-MAD, first guess at the structure, which DFT may not use (12 atoms): 10 s on 4 vCPUs (Intel Xeon).", "r²SCAN+rVV10 single point (12 atoms, 36 k-points, spin-polarised): 24 s on 4 vCPUs (AMD EPYC).", "r²SCAN+rVV10 single point, 4 runs (12 atoms): from 9 s (120 k-points, light settings) to 20 s (288 k-points) on 16 vCPUs (AMD EPYC), summing to 54 s.", "r²SCAN+rVV10 relaxation (12 atoms, 135 k-points, 4 steps): 16 s on 16 vCPUs (AMD EPYC).", "r²SCAN+rVV10 single point with band energies (12 atoms, 162 k-points, bands at 225 k-points): 23 s on 16 vCPUs (AMD EPYC).", "Together these used 27 vCPU-minutes."]}}